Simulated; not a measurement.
{"formula": "BaAg2ScSe4", "space_group": "I222", "property": "Bader charges", "method": {"name": "r²SCAN+rVV10, with Bader's analysis of the density", "program": "our DFT code", "known_error": "In our tests on over 100 crystals, our DFT code's and VASP's mean charges of an element differed by 0.01 e in the median, and by about 0.3 e at most, in perchlorates, where our DFT code's match a calculation with all the electrons."}, "notes": ["A Bader charge is not an oxidation state: in a salt it's usually smaller, and in an alloy it also counts how the atoms share the space.", "Our own script averages the atoms' charges, and gives any maximum of the density on a bond between two like atoms of a non-metal or metalloid to those atoms.", "Electrons between the atoms, as in an electride, count as an atom's unless the density has a maximum there."], "values": {"mean_charges_e": {"Ag": 0.32, "Ba": 1.47, "Sc": 1.76, "Se": -0.97}, "mean_basin_volumes_Å3": {"Ag": 21.5, "Ba": 26.5, "Sc": 12.0, "Se": 32.6}}, "structure": {"cell": {"a": 6.954, "b": 7.347, "c": 8.293}, "sites": [["Ag", "4i", 0, 0, 0.3191], ["Ba", "2b", 0.5, 0, 0], ["Sc", "2d", 0, 0.5, 0], ["Se", "8k", 0.2053, 0.2906, 0.1787]], "relaxed_in": "r²SCAN+rVV10", "starting_structure": "a calculated one from the Alexandria database"}, "ground_state": {"method": "r²SCAN+rVV10", "program": "our DFT code", "energy_above_hull_meV_per_atom": 117, "magnetic_order": "none"}, "run_times": {"this_property": ["Our DFT code, r²SCAN+rVV10 single point with Bader charges (8 atoms, 432 k-points): 13 s on 16 vCPUs (AMD EPYC)."]}}